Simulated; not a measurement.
{"formula": "Ca2Pd4BiSb3", "space_group": "P-4m2", "property": "Bader charges", "method": {"name": "r²SCAN, with Bader's analysis of the density", "program": "our DFT code", "known_error": "In our tests on over 100 crystals, our DFT code's and VASP's mean charges of an element differed by 0.01 e in the median, and by about 0.3 e at most, in perchlorates, where our DFT code's match a calculation with all the electrons."}, "notes": ["Sites are numbered by element in the order of the structure's list, and are given only where an element's atoms differ by 0.05 e or more.", "A Bader charge is not an oxidation state: in a salt it's usually smaller, and in an alloy it also counts how the atoms share the space.", "Our own script averages the atoms' charges, and gives any maximum of the density on a bond between two like atoms of a non-metal or metalloid to those atoms.", "Electrons between the atoms, as in an electride, count as an atom's unless the density has a maximum there.", "The values leave out spin–orbit coupling."], "values": {"mean_charges_e": {"Ca": 1.47, "Pd": -0.69, "Bi": 0.2, "Sb": -0.13}, "charges_of_unlike_sites_e": {"Pd1": -0.61, "Pd2": -0.61, "Pd3": -0.77}, "mean_basin_volumes_Å3": {"Ca": 15.5, "Pd": 23.1, "Bi": 26.8, "Sb": 27.0}}, "structure": {"cell": {"a": 4.585, "c": 11.007}, "sites": [["Ca", "2g", 0, 0.5, 0.2282], ["Pd", "1a", 0, 0, 0], ["Pd", "1b", 0.5, 0.5, 0], ["Pd", "2g", 0, 0.5, 0.6394], ["Bi", "1c", 0.5, 0.5, 0.5], ["Sb", "1d", 0, 0, 0.5], ["Sb", "2g", 0, 0.5, 0.8732]], "relaxed_in": "r²SCAN", "starting_structure": "a calculated one from the Alexandria database"}, "ground_state": {"method": "r²SCAN", "program": "our DFT code", "energy_above_hull_meV_per_atom": 44, "magnetic_order": "none"}, "run_times": {"this_property": ["Our DFT code, r²SCAN single point with Bader charges (10 atoms, 384 k-points): 55 s on 4 vCPUs (AMD EPYC)."]}}